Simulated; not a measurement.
{"material": "amorphous Hf₆₀La₂₁Si₁₀Zr₉ oxide", "family": "amorphous high-κ oxides", "design": {"base": "Hf", "second": "Zr", "second_percent": 9, "third": "Si", "third_percent": 10, "fourth": "La", "fourth_percent": 21, "nitrogen": 0}, "nominal_atomic_percent": {"Hf": 20.73, "La": 7.25, "O": 65.46, "Si": 3.45, "Zr": 3.11}, "method": "One cell of this glass, which learned potentials quenched from the melt and DFT then relaxed. One cell's values scatter about the glass's. Springs kept the hot anions from pairing. So fast a quench leaves more disorder than a real glass has, and the composition may really crystallise or unmix. VASP then calculated the cells in r²SCAN+rVV10 at one k-point, without spin. A cell counts as relaxed if no force is over 0.15 eV/Å. A learned potential proposes how the ions follow a strain or a field, and directions in which it slides are pinned. That can leave one cell's modulus a fifth too high. The moduli are Voigt's averages, an upper bound. Neighbours are counted within 1.32 times the cation's usual distance to its three nearest anions, and their means are over the cations. The mean bond length averages each kind of bond's median. The formation energy is from the elements' crystals and molecules, whose runs had their own cutoff and k-meshes, with no correction. The electrons' responses are plain r²SCAN's. The spectrum is of independent electrons on a finer mesh, with the empty bands raised by HSE06's shift. Tauc's line is fitted where α is 30,000 to 200,000 per cm, and no gap is given where it ends well below the cells' lowest transitions. The index is at 633 nm, from ε∞ in a finite field, with that spectrum's dispersion.", "check_against_measurements": {"summary": "Against measurements on dense films and bulk glasses of oxides and oxynitrides, this method's mean error, and its root-mean-square error in a change, were: density 1% low and 5% (45 cases); Young's modulus 18% low and 21% (29 cases); index 1% high and 3% (34 cases); dielectric constant κ 3% low and 37% (76 cases); Tauc gap 13% low and 23% (31 cases, and 1 with no value). Over amorphous materials of all sorts, they were 1% high and 2% for 50 bond lengths, and 1% high and 13% for 53 coordination numbers. No formation energy or thermal conductivity was compared.", "properties": {"density": {"bar": "met", "least_change_taken_as_resolved": "12%"}, "Young's modulus": {"bar": "missed, with an error in a change of 21% (23% among films), against a bar of 11% and 64% for predicting no change", "least_change_taken_as_resolved": "26%"}, "refractive index": {"bar": "missed, with an error in a change of 4.1% among films, against a bar of 3.5% and 19% for predicting no change", "least_change_taken_as_resolved": "7%"}, "dielectric constant κ": {"bar": "missed, with an error in a change of 37% (45% among films), against a bar of 15% and 90% for predicting no change", "least_change_taken_as_resolved": "57%"}, "Tauc gap": {"bar": "missed, with an error in a change of 23%, against a bar of 9% and 39% for predicting no change", "least_change_taken_as_resolved": "26%"}, "mean bond length": {"bar": "missed, with an error in a change of 2.7% among films, against a bar of 2% and 22% for predicting no change", "least_change_taken_as_resolved": "4%"}, "mean coordination number": {"bar": "missed, with an error in a change of 13% (15% among films), against a bar of 10% and 69% for predicting no change", "least_change_taken_as_resolved": "17%"}}}, "atoms_in_the_cell": {"Hf": 21, "La": 8, "O": 66, "Si": 3, "Zr": 3}, "density_g_per_cm3": 7.669, "youngs_modulus_gpa": 119.902, "mean_coordination": 6.343, "mean_bond_length_angstrom": 2.19, "formation_energy_ev_per_atom": -3.67, "bulk_modulus_gpa": 105.167, "shear_modulus_gpa": 45.765, "failures": [], "structure_from_the_learned_potential": {"cubic_cell_side_angstrom": 11.103, "positions_angstrom": {"Hf": [[6.947, 7.6, 7.343], [2.0, 9.885, 8.785], [4.522, 9.178, 10.292], [3.244, 8.502, 2.31], [2.795, 1.834, 9.255], [9.684, 5.211, 6.37], [1.925, 0.004, 0.93], [4.4, 2.554, 4.533], [7.093, 4.255, 4.802], [8.412, 1.829, 6.75], [0.78, 7.395, 10.974], [10.45, 0.95, 9.985], [2.765, 6.787, 7.819], [0.808, 4.336, 9.303], [1.975, 3.123, 1.063], [6.384, 8.257, 1.646], [10.301, 8.591, 7.58], [8.986, 6.157, 10.03], [0.343, 0.633, 6.887], [7.734, 9.333, 9.977], [5.157, 0.834, 1.195]], "La": [[1.622, 5.886, 3.402], [9.117, 6.787, 2.826], [5.2, 4.872, 1.781], [6.859, 10.422, 4.412], [11.058, 1.776, 3.722], [4.831, 7.029, 4.89], [5.848, 4.356, 7.989], [5.224, 0.499, 7.356]], "O": [[6.236, 9.938, 0.212], [1.813, 6.3, 9.532], [2.537, 3.665, 10.235], [3.474, 8.452, 8.703], [0.281, 3.898, 2.216], [4.686, 2.224, 2.565], [8.992, 5.063, 4.42], [6.728, 6.581, 2.65], [5.872, 2.963, 5.925], [6.627, 3.999, 10.176], [4.308, 2.439, 8.174], [10.996, 7.597, 3.984], [2.671, 5.979, 5.716], [4.652, 7.734, 0.618], [2.626, 3.298, 5.264], [2.59, 8.469, 4.254], [6.765, 5.966, 5.917], [1.2, 0.312, 5.038], [3.849, 10.281, 1.16], [8.189, 3.885, 6.658], [3.356, 1.603, 0.279], [10.156, 5.0, 8.406], [9.009, 10.665, 10.712], [2.316, 0.326, 7.536], [8.344, 9.02, 8.074], [10.224, 7.683, 9.553], [1.271, 8.21, 7.501], [5.232, 9.037, 3.082], [1.821, 7.147, 1.514], [0.181, 2.827, 10.821], [10.615, 9.894, 6.11], [8.81, 2.435, 10.512], [4.77, 6.517, 7.524], [10.946, 5.407, 10.897], [10.218, 10.572, 3.42], [7.112, 2.077, 8.449], [7.12, 3.608, 2.723], [8.008, 2.064, 4.51], [1.504, 9.753, 2.368], [3.881, 6.633, 2.918], [3.882, 10.926, 9.457], [7.337, 0.214, 6.451], [9.635, 1.098, 8.14], [6.162, 8.74, 5.903], [1.943, 9.108, 10.736], [1.419, 0.467, 10.091], [11.084, 10.294, 8.617], [10.398, 8.18, 1.128], [6.016, 8.846, 8.926], [9.236, 7.126, 6.602], [7.526, 6.16, 8.687], [2.189, 4.66, 7.703], [6.919, 0.821, 2.414], [6.253, 1.53, 10.867], [2.965, 4.404, 2.041], [9.198, 2.159, 2.155], [4.826, 0.676, 5.042], [1.806, 1.526, 2.268], [10.314, 1.986, 5.91], [8.663, 5.28, 0.785], [5.145, 4.541, 4.123], [0.932, 2.383, 8.377], [10.967, 0.339, 0.878], [0.431, 4.697, 5.67], [7.818, 7.698, 11.056], [8.056, 9.101, 2.484]], "Si": [[7.229, 2.508, 10.033], [7.758, 2.133, 2.896], [1.989, 4.515, 6.105]], "Zr": [[0.737, 9.465, 4.333], [9.828, 3.68, 0.896], [9.761, 9.984, 1.581]]}}, "structure_relaxed_by_dft": {"cubic_cell_side_angstrom": 11.075, "positions_angstrom": {"Hf": [[6.622, 7.581, 7.442], [1.943, 9.88, 8.758], [4.417, 9.172, 10.327], [3.212, 8.487, 2.301], [2.819, 1.826, 9.242], [9.824, 5.039, 6.34], [1.897, 0.025, 0.93], [4.507, 2.533, 4.505], [7.095, 4.423, 4.805], [8.307, 1.854, 6.708], [0.756, 7.395, 10.949], [10.404, 0.966, 9.935], [2.721, 6.812, 7.809], [0.819, 4.33, 9.304], [1.959, 3.124, 1.079], [6.377, 8.202, 1.627], [10.252, 8.56, 7.528], [8.957, 6.154, 9.938], [0.31, 0.708, 6.889], [7.668, 9.363, 9.907], [5.162, 0.791, 1.178]], "La": [[1.62, 5.867, 3.414], [9.151, 6.788, 2.799], [5.213, 4.816, 1.762], [6.884, 10.384, 4.442], [10.955, 1.867, 3.773], [4.786, 7.069, 4.814], [5.807, 4.274, 7.967], [5.117, 0.272, 7.316]], "O": [[6.188, 9.891, 0.254], [1.797, 6.303, 9.503], [2.552, 3.663, 10.228], [3.453, 8.475, 8.66], [0.265, 3.952, 2.226], [4.72, 2.217, 2.526], [9.043, 5.035, 4.399], [6.73, 6.518, 2.669], [6.047, 2.918, 5.812], [6.466, 3.964, 10.233], [4.313, 2.357, 8.087], [10.981, 7.637, 3.913], [2.732, 5.965, 5.733], [4.646, 7.675, 0.609], [2.802, 3.248, 5.339], [2.588, 8.449, 4.254], [6.735, 6.101, 5.886], [1.143, 0.402, 5.045], [3.824, 10.244, 1.155], [8.144, 3.938, 6.605], [3.339, 1.603, 0.308], [10.122, 4.91, 8.42], [8.914, 10.695, 10.654], [2.303, 0.315, 7.501], [8.261, 8.806, 8.04], [10.236, 7.657, 9.497], [1.265, 8.232, 7.475], [5.223, 8.99, 3.061], [1.773, 7.14, 1.526], [0.185, 2.836, 10.809], [10.546, 9.924, 6.091], [8.773, 2.489, 10.471], [4.767, 6.518, 7.619], [10.923, 5.421, 10.892], [10.212, 10.583, 3.369], [7.097, 2.174, 8.424], [7.13, 3.515, 2.842], [8.165, 1.734, 4.472], [1.526, 9.752, 2.378], [3.852, 6.608, 2.863], [3.842, 10.934, 9.475], [7.278, 0.173, 6.533], [9.555, 1.105, 8.101], [5.984, 8.807, 5.983], [1.987, 9.084, 10.713], [1.415, 0.485, 10.049], [11.013, 10.292, 8.615], [10.342, 8.229, 1.081], [5.91, 8.997, 8.902], [9.689, 6.96, 6.504], [7.475, 6.115, 8.621], [2.189, 4.647, 7.704], [6.916, 0.756, 2.383], [6.268, 1.45, 10.81], [2.982, 4.356, 2.093], [9.182, 2.127, 2.092], [4.867, 0.634, 5.002], [1.714, 1.535, 2.264], [10.284, 2.166, 5.987], [8.605, 5.277, 0.714], [5.129, 4.57, 4.141], [0.922, 2.372, 8.373], [10.931, 0.285, 0.801], [0.573, 4.578, 5.546], [7.781, 7.719, 10.975], [8.035, 9.017, 2.534]], "Si": [[7.184, 2.521, 10.026], [7.783, 2.035, 2.919], [2.1, 4.471, 6.1]], "Zr": [[0.723, 9.49, 4.319], [9.793, 3.698, 0.884], [9.649, 10.014, 1.555]]}}, "run_times": ["melt and quench on the learned potential PET-MAD-S 1.6 (with VASP's single points, to correct its pressure), 6 runs (96 to 101 atoms): 5,846 to 8,310 s each on 4 vCPUs (AMD EPYC).", "r²SCAN+rVV10 relaxation in VASP, 6 runs (96 to 101 atoms): 812 to 3,730 s each on 16 vCPUs (AMD EPYC).", "r²SCAN response to a field in VASP, 4 runs (96 to 101 atoms): 1,242 to 3,422 s each on 16 vCPUs (AMD EPYC, Intel Xeon).", "r²SCAN+rVV10 force constants in VASP, 4 runs (96 to 101 atoms): 500 to 1,126 s each on 16 vCPUs (AMD EPYC).", "r²SCAN+rVV10 elastic constants in VASP, 5 runs (96 to 101 atoms): 1,010 to 1,943 s each on 16 vCPUs (AMD EPYC, Intel Xeon).", "HSE06 levels in VASP, 4 runs (96 to 101 atoms): 206 to 442 s each on 16 vCPUs (AMD EPYC).", "r²SCAN optical spectrum in VASP, 4 runs (96 to 101 atoms): 797 to 1,263 s each on 16 vCPUs (AMD EPYC, Intel Xeon).", "r²SCAN+rVV10 elastic constants in VASP, with no result: 1,306 s on 16 vCPUs (AMD EPYC)."]}